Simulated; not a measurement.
{"material": "amorphous In₅₄Ga₄₆ oxide", "family": "amorphous oxide semiconductors", "design": {"base": "In", "second": "Ga", "second_percent": 46, "third": null, "third_percent": 0, "fourth": null, "fourth_percent": 0}, "nominal_atomic_percent": {"Ga": 18.4, "In": 21.6, "O": 60.0}, "method": "One cell of this glass, which learned potentials quenched from the melt and DFT then relaxed. One cell's values scatter about the glass's. Springs kept the hot anions from pairing. So fast a quench leaves more disorder than a real glass has, and the composition may really crystallise or unmix. VASP then calculated the cells in r²SCAN+rVV10 at one k-point, without spin. A cell counts as relaxed if no force is over 0.15 eV/Å. A learned potential proposes how the ions follow a strain or a field, and directions in which it slides are pinned. That can leave one cell's modulus a fifth too high. The moduli are Voigt's averages, an upper bound. Neighbours are counted within 1.32 times the cation's usual distance to its three nearest anions, and their means are over the cations. The mean bond length averages each kind of bond's median. The formation energy is from the elements' crystals and molecules, whose runs had their own cutoff and k-meshes, with no correction. The electrons' responses are plain r²SCAN's. The spectrum is of independent electrons on a finer mesh, with the empty bands raised by HSE06's shift. Tauc's line is fitted where α is 30,000 to 200,000 per cm, and no gap is given where it ends well below the cells' lowest transitions. The index is at 633 nm, from ε∞ in a finite field, with that spectrum's dispersion.", "check_against_measurements": {"summary": "Against measurements on dense films and bulk glasses of oxides and oxynitrides, this method's mean error, and its root-mean-square error in a change, were: density 1% low and 5% (45 cases); Young's modulus 18% low and 21% (29 cases); index 1% high and 3% (34 cases); dielectric constant κ 3% low and 37% (76 cases); Tauc gap 13% low and 23% (31 cases, and 1 with no value). Over amorphous materials of all sorts, they were 1% high and 2% for 50 bond lengths, and 1% high and 13% for 53 coordination numbers. No formation energy or thermal conductivity was compared.", "properties": {"density": {"bar": "met", "least_change_taken_as_resolved": "12%"}, "Young's modulus": {"bar": "missed, with an error in a change of 21% (23% among films), against a bar of 11% and 64% for predicting no change", "least_change_taken_as_resolved": "26%"}, "refractive index": {"bar": "missed, with an error in a change of 4.1% among films, against a bar of 3.5% and 19% for predicting no change", "least_change_taken_as_resolved": "7%"}, "dielectric constant κ": {"bar": "missed, with an error in a change of 37% (45% among films), against a bar of 15% and 90% for predicting no change", "least_change_taken_as_resolved": "57%"}, "mean bond length": {"bar": "missed, with an error in a change of 2.7% among films, against a bar of 2% and 22% for predicting no change", "least_change_taken_as_resolved": "4%"}, "mean coordination number": {"bar": "missed, with an error in a change of 13% (15% among films), against a bar of 10% and 69% for predicting no change", "least_change_taken_as_resolved": "17%"}}}, "atoms_in_the_cell": {"Ga": 18, "In": 22, "O": 60}, "density_g_per_cm3": 6.306, "youngs_modulus_gpa": 129.67, "mean_coordination": 5.175, "mean_bond_length_angstrom": 2.053, "formation_energy_ev_per_atom": -1.887, "bulk_modulus_gpa": 116.576, "shear_modulus_gpa": 49.319, "failures": [], "structure_from_the_learned_potential": {"cubic_cell_side_angstrom": 10.795, "positions_angstrom": {"Ga": [[0.499, 7.396, 7.498], [9.237, 6.528, 2.747], [1.982, 9.566, 2.941], [6.629, 4.156, 8.091], [10.321, 0.428, 1.075], [8.14, 9.528, 0.069], [3.845, 4.065, 8.715], [9.523, 8.744, 5.336], [8.504, 5.892, 6.47], [6.026, 5.776, 3.406], [5.87, 7.448, 0.508], [9.212, 0.342, 3.607], [3.18, 3.129, 0.978], [4.757, 2.232, 6.222], [1.057, 2.478, 9.921], [3.03, 1.154, 8.389], [1.159, 6.536, 4.401], [8.916, 3.015, 10.404]], "In": [[6.005, 4.008, 0.809], [3.982, 1.082, 3.107], [3.405, 10.009, 10.635], [8.057, 3.724, 4.238], [0.457, 3.431, 2.671], [6.637, 0.048, 5.294], [0.901, 5.285, 10.136], [3.346, 7.447, 8.803], [8.677, 1.906, 6.922], [5.238, 6.519, 6.066], [0.384, 8.26, 0.251], [7.035, 8.745, 7.761], [3.571, 9.41, 6.062], [1.04, 0.803, 5.521], [0.443, 4.107, 6.592], [6.717, 0.948, 1.447], [6.288, 1.31, 8.865], [6.4, 8.727, 3.21], [2.949, 4.049, 4.407], [0.374, 10.315, 8.482], [3.133, 6.428, 2.077], [8.604, 6.34, 10.016]], "O": [[6.703, 5.88, 0.102], [4.397, 5.684, 4.338], [7.791, 5.569, 8.157], [8.161, 1.573, 4.708], [6.528, 4.12, 2.896], [10.267, 7.355, 4.168], [9.935, 9.883, 10.313], [7.694, 8.209, 9.598], [0.697, 9.855, 1.659], [1.254, 3.621, 0.669], [8.639, 10.699, 1.804], [8.095, 9.648, 4.353], [5.119, 7.09, 2.234], [10.359, 6.068, 6.631], [5.921, 0.141, 3.249], [6.415, 2.575, 6.952], [3.404, 2.689, 7.384], [4.058, 4.731, 1.183], [9.443, 7.31, 1.084], [5.298, 8.572, 5.012], [1.676, 0.739, 9.643], [4.464, 2.646, 4.517], [9.587, 4.708, 3.141], [2.744, 5.506, 9.043], [4.457, 0.268, 9.132], [3.429, 10.167, 1.864], [4.848, 2.017, 1.302], [7.401, 10.792, 7.336], [3.035, 2.791, 9.905], [9.135, 3.819, 6.097], [5.014, 5.0, 7.502], [1.89, 5.395, 5.693], [8.051, 2.707, 8.79], [2.516, 2.561, 2.647], [1.649, 5.207, 3.105], [10.45, 8.962, 7.025], [2.246, 7.837, 3.548], [5.025, 8.072, 7.538], [2.288, 7.818, 6.984], [1.124, 2.829, 5.014], [7.654, 2.729, 0.89], [5.571, 3.401, 9.48], [7.509, 6.91, 3.254], [7.021, 5.357, 5.4], [10.24, 1.754, 10.574], [2.613, 10.607, 4.37], [4.828, 0.376, 6.195], [10.702, 6.985, 9.244], [8.132, 7.769, 6.298], [2.228, 10.778, 7.118], [4.412, 8.127, 10.44], [1.891, 8.951, 9.568], [10.544, 10.245, 4.569], [10.381, 1.548, 2.669], [10.541, 1.132, 7.213], [0.593, 3.699, 8.613], [6.756, 8.925, 1.183], [1.702, 6.745, 0.658], [9.636, 4.669, 10.613], [7.116, 0.203, 10.347]]}}, "structure_relaxed_by_dft": {"cubic_cell_side_angstrom": 10.768, "positions_angstrom": {"Ga": [[0.493, 7.393, 7.483], [9.222, 6.529, 2.723], [1.95, 9.527, 2.975], [6.618, 4.16, 8.066], [10.301, 0.416, 1.049], [8.138, 9.471, 0.097], [3.831, 4.083, 8.672], [9.503, 8.714, 5.314], [8.492, 5.87, 6.428], [6.023, 5.753, 3.407], [5.841, 7.432, 0.491], [9.214, 0.324, 3.585], [3.161, 3.094, 0.965], [4.755, 2.217, 6.198], [1.032, 2.459, 9.892], [3.033, 1.19, 8.404], [1.166, 6.512, 4.454], [8.88, 3.017, 10.394]], "In": [[5.973, 3.987, 0.808], [3.966, 1.055, 3.088], [3.384, 9.986, 10.621], [8.038, 3.7, 4.211], [0.455, 3.424, 2.675], [6.648, 0.071, 5.278], [0.892, 5.267, 10.125], [3.337, 7.436, 8.752], [8.669, 1.919, 6.91], [5.215, 6.528, 6.038], [0.393, 8.239, 0.241], [7.019, 8.741, 7.746], [3.565, 9.397, 6.052], [1.05, 0.811, 5.515], [0.458, 4.098, 6.58], [6.69, 0.907, 1.428], [6.286, 1.303, 8.842], [6.369, 8.704, 3.206], [2.953, 4.021, 4.401], [0.386, 10.298, 8.461], [3.123, 6.406, 2.101], [8.575, 6.325, 9.988]], "O": [[6.677, 5.853, 0.096], [4.379, 5.655, 4.324], [7.802, 5.556, 8.13], [8.175, 1.568, 4.694], [6.504, 4.089, 2.881], [10.253, 7.342, 4.144], [9.922, 9.849, 10.265], [7.635, 8.173, 9.587], [0.698, 9.82, 1.658], [1.243, 3.59, 0.667], [8.623, 10.642, 1.789], [8.086, 9.623, 4.339], [5.106, 7.061, 2.227], [10.361, 6.073, 6.555], [5.91, 0.146, 3.251], [6.416, 2.596, 6.903], [3.386, 2.71, 7.331], [4.024, 4.708, 1.172], [9.381, 7.357, 1.063], [5.273, 8.542, 4.994], [1.683, 0.712, 9.679], [4.462, 2.616, 4.485], [9.551, 4.7, 3.112], [2.712, 5.507, 9.021], [4.457, 0.274, 9.128], [3.411, 10.106, 1.881], [4.812, 1.97, 1.261], [7.415, 0.014, 7.315], [3.017, 2.782, 9.841], [9.119, 3.83, 6.071], [5.008, 5.043, 7.496], [1.945, 5.358, 5.727], [8.029, 2.724, 8.766], [2.501, 2.53, 2.643], [1.636, 5.188, 3.132], [10.401, 8.959, 7.017], [2.253, 7.81, 3.59], [5.0, 8.091, 7.519], [2.27, 7.809, 6.924], [1.1, 2.826, 4.986], [7.618, 2.7, 0.903], [5.544, 3.393, 9.445], [7.498, 6.906, 3.244], [6.989, 5.344, 5.365], [10.184, 1.731, 10.513], [2.62, 10.586, 4.383], [4.842, 0.363, 6.201], [10.656, 6.955, 9.216], [8.104, 7.748, 6.284], [2.233, 0.008, 7.126], [4.367, 8.099, 10.418], [1.883, 8.909, 9.523], [10.564, 10.202, 4.541], [10.356, 1.543, 2.637], [10.532, 1.152, 7.201], [0.565, 3.694, 8.596], [6.692, 8.935, 1.182], [1.662, 6.708, 0.703], [9.606, 4.671, 10.638], [7.14, 0.194, 10.3]]}}, "run_times": ["melt and quench on the learned potential PET-MAD-S 1.6 (with VASP's single points, to correct its pressure), 6 runs (100 atoms): 1,816 to 7,718 s each on 16 vCPUs (AMD EPYC, Intel Xeon).", "r²SCAN+rVV10 relaxation in VASP, 6 runs (100 atoms): 2,930 to 5,645 s each on 16 vCPUs (AMD EPYC, Intel Xeon).", "r²SCAN response to a field in VASP, 4 runs (100 atoms): 1,247 to 3,862 s each on 16 vCPUs (AMD EPYC, Intel Xeon).", "r²SCAN+rVV10 force constants in VASP, 4 runs (100 atoms): 1,599 to 2,332 s each on 16 vCPUs (AMD EPYC).", "r²SCAN+rVV10 elastic constants in VASP, 6 runs (100 atoms): 2,530 to 4,958 s each on 16 vCPUs (AMD EPYC, Intel Xeon).", "HSE06 levels in VASP, 4 runs (100 atoms): 258 to 398 s each on 16 vCPUs (AMD EPYC).", "r²SCAN optical spectrum in VASP, 4 runs (100 atoms): 1,390 to 2,153 s each on 16 vCPUs (AMD EPYC, Intel Xeon)."]}